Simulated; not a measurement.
{"formula": "LiYbAlF6", "space_group": "P-31c", "property": "electric field gradients and quadrupole couplings", "method": {"name": "r²SCAN", "program": "dft", "known_error": "In our tests on 74 crystals, 83 quadrupole couplings of various elements lay typically 10% from the measured ones, and within 25% four times in five, though small ones can be far off."}, "notes": ["The gradients are for atoms at rest. Vzz is the tensor's principal value of largest size. A coupling is the size of eQVzz/h, for the isotope's tabulated quadrupole moment Q (Stone, IAEA, INDC(NDS)-0833, 2021).", "Spin–orbit coupling is left out, which can move the gradients at and beside Yb. In our tests it moved some heavy elements' by next to nothing, and Bi's in Bi₂Se₃ by over half.", "The remaining notes are on the crystal's structure and ground state.", "r²SCAN binds trivalent Yb too weakly, by about 0.6 eV for each Yb atom beyond its usual error, and divalent YbCl₂ by 0.4, in our tests against measurement.", "r²SCAN puts ytterbium's filled 4f states too high, so the real gap may be much wider than r²SCAN's.", "With spin–orbit coupling a gap in r²SCAN is usually too narrow, so it needn't be nearer the real one than the gap without."], "structure": {"cell": {"a": 5.019, "c": 9.845}, "sites": [["Li", "2c", "1/3", "2/3", 0.25], ["Yb", "2b", 0, 0, 0], ["Al", "2d", "2/3", "1/3", 0.25], ["F", "12i", 0.0287, 0.3797, 0.6453]], "relaxed_in": "r²SCAN", "starting_structure": "a calculated one from the Materials Project"}, "values": {"sites": {"Li": {"Vzz_1e21_V_per_m2": 0.0}, "Yb": {"Vzz_1e21_V_per_m2": null}, "Al": {"Vzz_1e21_V_per_m2": 0.081, "asymmetry": 0.0, "Vzz_axis": "along c", "isotope": "27Al", "quadrupole_coupling_size_MHz": 0.289, "highest_NQR_line_MHz": 0.087}, "F": {"Vzz_1e21_V_per_m2": 6.02, "asymmetry": 0.42}}}, "ground_state": {"method": "r²SCAN", "program": "dft", "energy_above_hull_meV_per_atom": 0, "magnetic_order": "none"}, "notes_on_the_results": {"notes": ["In 10²¹ V/m², Vzz comes out as −7.32 (asymmetry 0.00) at Yb. That isn't given as a value, since the f shell may be partly filled, and this calculation can't be relied on for which of its orbitals are filled.", "By Löwdin's projections, Al's p orbital along the axis of Vzz holds 0.36 electrons, and the two across it 0.37 each on average. These counts move charge from anions to cations, so they compare only between sites with like neighbours, and to about 0.03 electron. In our tests an imbalance of under 0.2 electron followed the gradient poorly.", "At Li, Vzz is under 0.005 in size, and is counted as zero."]}, "run_times": {"this_property": ["r²SCAN single point with electric field gradients (18 atoms, 256 k-points): 13 s on 4 vCPUs (AMD EPYC).", "r²SCAN single point (18 atoms, 256 k-points): 16 s on 4 vCPUs (AMD EPYC).", "Together these used 1.9 vCPU-minutes."]}}